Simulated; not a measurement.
{"formula": "Na3NiH5", "space_group": "Cmcm", "property": "refractive index and optical absorption", "method": {"name": "r²SCAN by independent particles, moved to HSE06's gap, without excitons, local fields, phonons or spin–orbit coupling", "program": "dft"}, "notes": ["The onsets share the error of HSE06's gap. In our tests on eight compounds of Cr, Fe, Co or Ni without moments, HSE06's gap was always wider than the measured one, by 0.5 to 2.3 eV, about as much as it lay above plain r²SCAN's."], "caution": "Some of these results are doubtful; see the notes after them.", "values": {"refractive_index_at_long_wavelengths": 2.08, "electronic_permittivity": 4.32, "refractive_index_at_589_nm": 2.52, "refractive_index_at_589_nm_by_polarisation": {"along a": 2.24, "along b": 3.04, "along c": 2.21}, "birefringence_at_long_wavelengths": 0.194, "birefringence_at_589_nm": 0.83, "abbe_number": null, "onset_of_direct_absorption_at_1_per_μm_eV": 2.12, "onset_above_band_gap_eV": 0.51, "onset_of_direct_absorption_at_10_per_μm_eV": 2.63, "direct_absorption_at_589_nm_per_μm": 0.36, "efficiency_of_an_ideal_solar_cell_0.5_μm_thick_by_direct_absorption_percent": 14.4}, "structure": {"cell": {"a": 7.536, "b": 6.89, "c": 7.402}, "sites": [["Na", "4c", 0, 0.1723, 0.25], ["Na", "8e", 0.2919, 0, 0], ["Ni", "4c", 0, 0.7472, 0.25], ["H", "4c", 0, 0.5069, 0.25], ["H", "8f", 0, 0.2048, 0.5494], ["H", "8g", 0.2002, 0.7722, 0.25]], "relaxed_in": "r²SCAN", "starting_structure": "a calculated one from the Open Quantum Materials Database"}, "ground_state": {"method": "r²SCAN", "program": "dft", "energy_above_hull_meV_per_atom": 9, "magnetic_order": "none"}, "notes_on_the_results": {"notes": ["The shift to HSE06's gap, of 1.06 eV, is probably set by d or f levels. It would then be false for the other transitions, and this spectrum far from the real one.", "Every transition is moved up by 1.06 eV, which makes the least direct gap 2.10 eV, as in HSE06. The band gap in HSE06 is 1.62 eV, and without phonons nothing is absorbed between the two.", "The transition across r²SCAN's least direct gap, at Γ, is forbidden or nearly so: its Kane energy 2|p|²/m is under 0.01 eV. The first transition at that point whose mean Kane energy is 1 eV or more lies 2.65 eV higher.", "Some polarisation reaches 1 per μm at 2.11 eV, and at 2.43 eV all of them do, a spread of 0.32 eV. By axis, it is first reached at 2.20 eV along a, 2.11 eV along b and 2.43 eV along c.", "Up to 9 eV, the mean ε₂, smoothed, has peaks of 5.2 at 3.3 eV and 6.3 at 6.3 eV.", "Light of 589 nm lies above the direct gap, so the index there is the real part of a complex one, which we haven't tested and which can change fast with the wavelength. The mean index rises by 0.1299 from 656 to 486 nm, for an Abbe number of 11.8, which doesn't count, since the crystal absorbs at or near those wavelengths.", "Sunlight (AM1.5G) offers 24.9 mA/cm² above the band gap of 1.62 eV, of which a film 500 nm thick on a mirror, with no reflection at its front, absorbs 12.1 by direct transitions. With only the radiative loss of a perfect absorber with that gap, a film's efficiency would be 14.4%. With so indirect a gap a real film also absorbs with a phonon's help, as silicon does, and could be far more efficient. That is as uncertain as the absorption near the edge.", "The shift exceeds the gap that it corrects, so the strength of the absorption near the edge is uncertain.", "The remaining notes are on the crystal's structure and ground state.", "At its size, the gap in r²SCAN is typically 20 to 40% too narrow, by our tests, and can be under half the real one."], "on_the_method": {"known_error": "In our test on pyrite, in which so large a shift was set by d levels, this method put the edge of absorption over 1 eV too high."}}, "run_times": {"this_property": ["HSE06 single point with band energies (18 atoms, 108 k-points, bands at 2 k-points): 40 s on 16 vCPUs (AMD EPYC).", "r²SCAN single point with independent-particle optics, 2 runs (18 atoms, 192 k-points): 15 s (1 k-point for the optics, 33 empty bands) and 6.2 min (56 empty bands) on 4 vCPUs (AMD EPYC).", "Together these used 37 vCPU-minutes."]}}